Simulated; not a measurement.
{"formula": "C10H8Cl4N2Zn", "space_group": "P-1", "property": "band gap", "method": {"name": "HSE06, without phonons or spin–orbit coupling, but for the values that name the coupling", "program": "dft", "known_error": "In our tests on crystals of molecules or rare-gas atoms, HSE06's gap was 2 to 4.6 eV narrower than our G₀W₀'s and 3.8 narrower than one measured band gap, though 0.3 above one edge of absorption."}, "values": {"band_gap_eV": 4.49, "gap_type": "direct", "valence_top_at": "Γ", "conduction_bottom_at": "Γ", "least_direct_gap_eV": 4.49, "band_gap_with_spin_orbit_eV": 4.49}, "structure": {"cell": {"a": 7.224, "b": 7.682, "c": 12.985, "alpha": 84.97, "beta": 89.82, "gamma": 62.26}, "sites": [["N", "2i", 0.0651, 0.2217, 0.0893], ["N", "2i", 0.1431, 0.9869, 0.3192], ["H", "2i", 0.0693, 0.735, 0.2018], ["H", "2i", 0.157, 0.5257, 0.4702], ["H", "2i", 0.1727, 0.8636, 0.6512], ["H", "2i", 0.2407, 0.722, 0.8839], ["H", "2i", 0.2907, 0.1815, 0.8598], ["H", "2i", 0.3631, 0.1647, 0.051], ["H", "2i", 0.4596, 0.8195, 0.299], ["H", "2i", 0.4802, 0.513, 0.3905], ["Zn", "2i", 0.1335, 0.233, 0.2418], ["C", "2i", 0.029, 0.7525, 0.12], ["C", "2i", 0.0292, 0.1675, 0.5844], ["C", "2i", 0.0313, 0.0039, 0.6398], ["C", "2i", 0.1266, 0.7425, 0.9424], ["C", "2i", 0.1545, 0.6545, 0.4277], ["C", "2i", 0.1705, 0.204, 0.9147], ["C", "2i", 0.1771, 0.7293, 0.0468], ["C", "2i", 0.2117, 0.1931, 0.0197], ["C", "2i", 0.3227, 0.8174, 0.3318], ["C", "2i", 0.3333, 0.6481, 0.3846], ["Cl", "2i", 0.1477, 0.5179, 0.7031], ["Cl", "2i", 0.256, 0.1444, 0.5297], ["Cl", "2i", 0.4251, 0.6822, 0.0857], ["Cl", "2i", 0.4477, 0.2164, 0.2417]], "relaxed_in": "r²SCAN+rVV10", "starting_structure": "a measured one from the Crystallography Open Database"}, "ground_state": {"method": "r²SCAN+rVV10", "program": "dft", "energy_above_hull_meV_per_atom": 294, "band_gap_eV": 3.63, "magnetic_order": "none"}, "notes_on_the_results": {"notes": ["Spin–orbit coupling doesn't change the gap in r²SCAN on this structure, and so is taken not to change HSE06's."]}, "run_times": {"this_property": ["HSE06 single point with band energies (50 atoms, 12 k-points, bands at 6 k-points): 22 s on 32 vCPUs (AMD EPYC).", "r²SCAN single point, 2 runs (50 atoms): 6 s (18 k-points) and 21 s (75 k-points) on 16 vCPUs (AMD EPYC).", "r²SCAN single point with band energies, 2 runs (50 atoms, 18 k-points): 8 s (bands at 7 k-points) and 25 s (bands at 88 k-points) on 16 vCPUs (AMD EPYC).", "r²SCAN+SOC single point with band energies (50 atoms, 18 k-points, with a search for the band edges over many further k-points): 27 s on 16 vCPUs (AMD EPYC).", "Together these used 35 vCPU-minutes.", "Of these, the runs added for a study of the band edges with spin–orbit coupling (methods run: r²SCAN, r²SCAN+SOC) used 23 vCPU-minutes.", "A calculation may also rest on runs that weren't added for it."]}}